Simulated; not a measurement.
{"formula": "Ti2VPt", "space_group": "P4_2/mmc", "property": "magnetic moments under pressure", "method": {"name": "r²SCAN, from cells of slightly less and more volume with the shape and atoms relaxed, at 0 K", "program": "dft", "known_error": "In our tests of r²SCAN on three strongly magnetic metals, the net moment's fall with pressure was within 12% of the measured one in two of them, but three times too small in YFe₂, and in 29 crystals whose d ln m/d ln V was 1 or more, another meta-GGA found no magnetic order in half, and typically differed by a factor of two in the rest."}, "notes": ["The values leave out spin–orbit coupling."], "caution": "The crystal's structure or ground state is in some doubt; see the notes after the results.", "values": {"log_moment_slope_with_log_volume": 17.1, "hydrostatic_bulk_modulus_GPa": 162}, "structure": {"cell": {"a": 4.959, "c": 4.913}, "sites": [["Ti", "4j", 0.2538, 0, 0], ["V", "2f", 0.5, 0.5, 0.25], ["Pt", "2c", 0, 0.5, 0]], "relaxed_in": "r²SCAN", "starting_structure": "a calculated one from the Open Quantum Materials Database"}, "ground_state": {"method": "r²SCAN", "program": "dft", "energy_above_hull_meV_per_atom": 11, "magnetic_order": "antiferromagnetic", "kind_of_order_is_decided_in_this_method": false}, "notes_on_the_results": {"notes": ["With 2% less and more volume (steps of 0.02 in ln V), and the shape and atoms relaxed, in the same magnetic order, the pressure changes by +3.38 and −3.11 GPa, which is a bulk modulus of 162 GPa. Each 1% of volume changes a by 0.35% and c by 0.30%.", "The integral of the spin density's size, which is 0.28 μB per atom, changes by −41.22% when squeezed and by +27.30% when stretched, so d ln m/d ln V is 17.13.", "The remaining notes are on the crystal's structure and ground state.", "The crystal lies 11 meV per atom above another structure of this formula, one from OQMD in space group Ama2.", "The magnetic order is undecided, since the lowest states are too close to rank with confidence. DFT often gives a metal weak moments that the real one lacks, so this one's may not be real."]}, "run_times": {"this_property": ["r²SCAN relaxation in a fixed cell, 6 runs (8 atoms, 686 k-points, spin-polarised): from 32 s (1 step) to 50 s (3 steps) on 16 vCPUs (Intel Xeon), summing to 4.2 min."]}}